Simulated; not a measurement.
{"formula": "LaAgP4O12", "space_group": "P2_1/c", "property": "effective masses", "method": {"name": "r²SCAN without spin–orbit coupling or phonons, as the bare bands' conductivity masses, averaged over each edge's carriers at 300 K", "program": "The DFT code and BoltzTraP2 26.3.1", "known_error": "We have no test on bands as narrow as its holes', whose masses depend strongly on the functional, and whose real carriers often hop as small polarons, while in our tests the electrons' masses of 12 semiconductors were 8% off HSE06's."}, "notes": ["A carrier's mass is the harmonic mean over directions.", "The distance to the next band is the least at one k-point, among the states within 0.1 eV of the edge.", "A density-of-states mass gives the effective density of states at 300 K, and can lie under the conductivity mass where a band isn't parabolic.", "Values are capped at 50 mₑ. A heavier mass is only rough, and the interpolation's noise can make it far too light.", "Coordinates of k are in the reciprocal axes of the conventional cell.", "The remaining notes are on the crystal's structure and ground state.", "r²SCAN puts Cu's and Ag's filled d levels too high, so such a compound's gap is typically 0.8 to 1.5 eV too narrow, and can close."], "values": {"electron_mass_mₑ": 0.65, "electron_masses_by_direction_mₑ": {"at 2° from a": 0.61, "along b": 0.67, "at 2° from the normal to the ab plane": 0.69}, "electron_density_of_states_mass_mₑ": 0.64, "effective_density_of_conduction_states_at_300_K_per_cm3": 1.3e+19, "conduction_bottom_at": "Γ", "distance_to_the_next_conduction_band_eV": 0.38, "hole_mass_mₑ": "over 50", "hole_masses_by_direction_mₑ": {"along c": 43, "along b": "over 50", "normal to the bc plane": "over 50"}, "hole_density_of_states_mass_mₑ": 25, "effective_density_of_valence_states_at_300_K_per_cm3": 3.2e+21, "valence_top_at": "zone-boundary point k = (0, 0.5, 0)", "distance_to_the_next_valence_band_eV": 0.0}, "structure": {"cell": {"a": 7.307, "b": 13.232, "c": 12.416, "beta": 125.55}, "sites": [["Ag", "4e", 0.0675, 0.2241, 0.068], ["La", "4e", 0.4619, 0.2155, 0.9758], ["P", "4e", 0.0074, 0.5977, 0.2554], ["P", "4e", 0.119, 0.6139, 0.7367], ["P", "4e", 0.338, 0.6273, 0.1937], ["P", "4e", 0.4278, 0.0875, 0.696], ["O", "4e", 0.0808, 0.5146, 0.7931], ["O", "4e", 0.0869, 0.1411, 0.8962], ["O", "4e", 0.0964, 0.6202, 0.1671], ["O", "4e", 0.1919, 0.6017, 0.4], ["O", "4e", 0.1934, 0.1639, 0.2937], ["O", "4e", 0.2133, 0.6906, 0.8438], ["O", "4e", 0.3037, 0.579, 0.714], ["O", "4e", 0.3183, 0.7102, 0.1058], ["O", "4e", 0.3454, 0.1582, 0.5828], ["O", "4e", 0.3521, 0.5235, 0.1329], ["O", "4e", 0.3592, 0.1063, 0.7861], ["O", "4e", 0.4811, 0.1324, 0.1618]], "relaxed_in": "r²SCAN", "starting_structure": "a measured one from the Crystallography Open Database"}, "ground_state": {"method": "r²SCAN", "program": "dft", "energy_above_hull_meV_per_atom": 0, "magnetic_order": "none"}, "notes_on_the_results": {"notes": ["The valence band comes within 0.02 eV of its top at Γ too.", "Holes, whose edge lies at the zone-boundary point k = (0, 0.5, 0): 42.8 mₑ along c, 56 along b and 930 normal to the bc plane, with a harmonic mean of 71. Their band comes within 0.02 eV of that edge at Γ, where the gap counts as direct. Their density-of-states mass, with all bands and valleys, is 25.3 mₑ. Two bands meet at the edge.", "The interpolation failed our checks on a uniform k-mesh of 60 points, so these masses are from one of 144, with any finer points near the band edges."]}, "run_times": {"this_property": ["r²SCAN single point with band energies, 15 runs (72 atoms, 12 k-points): from 17 s (bands at 1 k-point) to 4.5 min (bands at 313 k-points) on 16 vCPUs (AMD EPYC), summing to 35 min.", "BoltzTraP2, band interpolation and Boltzmann transport, 2 runs (72 atoms, 14 bands): 10 s (315 irreducible k-points) and 36 s (1,001 irreducible k-points) on 4 vCPUs (AMD EPYC).", "Together these used 9.3 vCPU-hours."]}}